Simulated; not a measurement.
{"formula": "MnInF5", "space_group": "C2/c", "property": "refractive index and optical absorption", "method": {"name": "r²SCAN+U by independent particles, moved to HSE06's gap, without excitons, local fields, phonons or spin–orbit coupling", "program": "dft", "known_error": "We have no test on magnets, and in our tests on 54 other crystals with direct gaps over 1.2 eV, it missed the refractive index measured below the gap by 3% on average."}, "notes": ["In a magnet one shift for all transitions is crude, and those within an ion's own shell, which colour many such crystals, are missing.", "Spin–orbit coupling, which is left out, may change the gap and this spectrum.", "The onsets share the error of HSE06's gap. We have no test on such magnets, and in our tests on 44 magnetic insulators of 3d metals HSE06 missed the measured gap by 0.7 eV on average.", "The remaining notes are on the crystal's structure and ground state.", "In our tests on five chlorides and bromides, the gap in r²SCAN with a U was up to 1.5 eV too narrow. We have tested no fluoride, whose gap may be several eV too narrow.", "r²SCAN+U can choose the wrong magnetic order, or give one to a crystal that really has none."], "values": {"refractive_index_at_long_wavelengths": 1.48, "electronic_permittivity": 2.18, "refractive_index_at_589_nm": 1.49, "refractive_index_at_589_nm_by_polarisation": {"along c": 1.47, "along b": 1.5, "perpendicular to the bc plane": 1.5}, "birefringence_at_long_wavelengths": 0.026, "birefringence_at_589_nm": 0.029, "abbe_number": 52, "onset_of_direct_absorption_at_1_per_μm_eV": 4.52, "onset_above_band_gap_eV": 0.78, "onset_of_direct_absorption_at_10_per_μm_eV": 7.43, "direct_absorption_at_589_nm_per_μm": 0, "efficiency_of_an_ideal_solar_cell_0.5_μm_thick_by_direct_absorption_percent": 0.0}, "structure": {"cell": {"a": 8.978, "b": 6.526, "c": 7.869, "beta": 116.07}, "sites": [["Mn", "4e", 0, 0.472, 0.25], ["In", "4a", 0, 0, 0], ["F", "4e", 0, 0.1211, 0.25], ["F", "8f", 0.0262, 0.3068, 0.9563], ["F", "8f", 0.2498, 0.4532, 0.3602]], "relaxed_in": "r²SCAN+U (U = 1.7 eV on Mn)", "starting_structure": "a calculated one from the Alexandria database"}, "ground_state": {"method": "r²SCAN+U", "program": "dft", "energy_above_hull_meV_per_atom": 39, "magnetic_order": "antiferromagnetic"}, "notes_on_the_results": {"notes": ["Every transition is moved up by 1.10 eV, which makes the least direct gap 3.75 eV, as in HSE06. That is also its band gap, to within 0.02 eV.", "The transition across r²SCAN+U's least direct gap, at Γ, is forbidden or nearly so: its Kane energy 2|p|²/m is under 0.01 eV. No transition at that point up to 3.0 eV higher has a mean Kane energy of 1 eV.", "Direct absorption that is under 1 per μm, but can still matter in a thick piece, begins at the least direct gap of 3.75 eV.", "Some polarisation reaches 1 per μm at 4.26 eV, and at 4.93 eV all of them do, a spread of 0.67 eV. The first polarisation lies nearly perpendicular to the bc plane and the last along c, 87° apart.", "Up to 11 eV, the mean ε₂, smoothed, has peaks of 0.36 at 5.5 eV and 1.8 at 10.2 eV."]}, "run_times": {"this_property": ["HSE06 single point with band energies (14 atoms, 45 k-points, bands at 5 k-points, spin-polarised): 62 s on 16 vCPUs (AMD EPYC).", "r²SCAN+U single point with independent-particle optics, 2 runs (14 atoms, 192 k-points, spin-polarised): 50 s (1 k-point for the optics, 33 empty bands) and 8.6 min (54 empty bands) on 16 vCPUs (AMD EPYC).", "Together these used 2.8 vCPU-hours."]}}